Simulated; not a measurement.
{"formula": "Ca4PdO6", "space_group": "R-3c", "property": "core-level binding energy in X-ray photoemission", "of": {"line": "O 1s"}, "method": {"name": "HSE06 without the valence electrons' spin–orbit coupling, with a core electron taken out of one atom in a supercell of 44 atoms, and the valence electrons relaxed (ΔSCF)", "program": "dft", "known_error": "In our tests without moments, this calculation in HSE06 missed 25 measured lines of B to Ti by 0.45 eV on average, mostly on the low side."}, "notes": ["The hole leaves the supercell charged. The DFT code adds 0.54 eV for its periodic images, with the electrons' permittivity of 4.6 to 4.9 that it gives in r²SCAN.", "Counted from the valence band's top, an energy tells as much of that top as of the atom's charge, and a spectrum that is counted from the Fermi level would lie higher.", "The energies are the calculation's own, with no measured line to set their scale. In the supercell, the DFT code's search for a lower state of the electrons was off. Satellites, vibrations and surfaces are left out.", "The remaining notes are on the crystal's structure and ground state.", "In our tests on compounds of Rh, Ir, Pd, Pt or Au with oxygen or a halogen, the gap in r²SCAN was typically 30 to 50% narrower than HSE06's, which may itself be too wide."], "structure": {"cell": {"a": 9.28, "c": 11.182}, "sites": [["Ca", "6a", 0, 0, 0.25], ["Ca", "18e", 0.3662, 0, 0.25], ["Pd", "6b", 0, 0, 0], ["O", "36f", 0.0331, 0.1917, 0.3957]], "relaxed_in": "r²SCAN", "starting_structure": "a calculated one from the Materials Project"}, "values": {"binding_energy_from_the_valence_band_top_eV": 526.38, "counted_from": "the valence band's top"}, "ground_state": {"method": "r²SCAN", "program": "dft", "energy_above_hull_meV_per_atom": 0, "magnetic_order": "none"}, "notes_on_the_results": {"notes": ["The same calculation in plain r²SCAN gives 527.99 eV. Part of that difference is the core's own, and alike in all of the element's crystals."]}, "run_times": {"this_property": ["HSE06 single point (22 atoms, 18 k-points): 11 s on 16 vCPUs (AMD EPYC).", "r²SCAN DFPT permittivity and Born charges with their ground state (22 atoms, 80 k-points, 80-point k-mesh for the density and further k-points of its own for the field's response): 22 s on 16 vCPUs (AMD EPYC).", "pydefect, image-charge correction: 1 s on 4 vCPUs (Intel Xeon).", "HSE06 ΔSCF core-level binding energy from a ground state and a spin-polarised core-hole run (44 atoms, 9 k-points): 12 min on 16 vCPUs (AMD EPYC).", "r²SCAN single point (22 atoms, 18 k-points): 4 s on 4 vCPUs (AMD EPYC).", "r²SCAN ΔSCF core-level binding energy from a ground state and a spin-polarised core-hole run (44 atoms, 9 k-points): 49 s on 16 vCPUs (AMD EPYC).", "Together these used 3.5 vCPU-hours."]}}